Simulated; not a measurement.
{"formula": "HfZr4C5", "space_group": "I4/mmm", "property": "surface energy and work function", "of": {"face": "(0 0 1)", "termination": "ZrC, with ZrC at 2.36 Å and HfC at 4.69 Å beneath it as cut"}, "method": {"name": "r²SCAN on a slab", "program": "dft", "known_error": "In our r²SCAN tests, work functions were 0.2 eV too low on average and up to 0.7 (37 faces of 16 crystals), and five elements' mean surface energies within 21% of measurement; compounds' are untested."}, "notes": ["The surface stress is rough: in our test on one face of a metal, it went from 0.8 to 1.9 N/m with the mesh and the thickness.", "The cut breaks 18.1 Zr–C (2.36 Å) bonds per nm², for the two new faces together.", "The slab is bare and stoichiometric. A learned potential (PET-OMat) chose its cut and starting positions, from which r²SCAN relaxed it. A reconstruction may have been missed, and no other thickness was tried.", "The values leave out spin–orbit coupling."], "values": {"surface_energy_J_per_m2": 1.71, "work_function_eV": 4.04, "tensile_surface_stress_averaged_over_directions_N_per_m": 2.8, "outer_atoms_move_out_from_slab_middle_A": {"Zr": -0.09, "C": -0.03}}, "structure": {"cell": {"a": 3.321, "c": 23.494}, "sites": [["Hf", "2a", 0, 0, 0], ["Zr", "4e", 0, 0, 0.1998], ["Zr", "4e", 0, 0, 0.4006], ["C", "2b", 0, 0, 0.5], ["C", "4e", 0, 0, 0.099], ["C", "4e", 0, 0, 0.3002]], "relaxed_in": "r²SCAN", "starting_structure": "a calculated one from the Alexandria database", "slab": {"atoms": 10, "thickness_A": 11.7, "surface_cell": {"a": 3.32, "b": 3.32, "gamma": 90.0}}}, "ground_state": {"method": "r²SCAN", "program": "dft", "energy_above_hull_meV_per_atom": 3, "magnetic_order": "none"}, "run_times": {"this_property": ["The learned potential PET-OMat, first guess at the structure, which DFT may not use (10 atoms): 7 s on 4 vCPUs (Intel Xeon).", "The learned potential PET-OMat, screening and relaxations of candidate slabs, 3 runs (at most 112 atoms): from 24 s (1 face) to 3.5 min (14 faces) on 16 vCPUs, summing to 4.8 min.", "r²SCAN relaxation in a fixed cell (10 atoms, 121 k-points, cell with vacuum, 4 steps): 7 s on 4 vCPUs (AMD EPYC 9R45).", "r²SCAN single point, 3 runs (10 atoms): from 20 s (289 k-points, cell with vacuum) to 1.8 min (1,680 k-points) on 4 vCPUs (Intel Xeon), summing to 3.0 min.", "r²SCAN relaxation in a fixed cell, 5 runs (cell with vacuum): from 48 s (50 atoms, 32 k-points, 4 steps) to 7.3 min (80 atoms, 24 k-points, 6 steps) on 16 vCPUs (Intel Xeon), summing to 16 min.", "r²SCAN single point, 7 runs: from 48 s (10 atoms, 1,700 k-points) to 6.0 min (80 atoms, 45 k-points, cell with vacuum) on 16 vCPUs (Intel Xeon), summing to 20 min.", "Together these used 11 vCPU-hours.", "These runs were for 6 cuts of its faces together."]}}